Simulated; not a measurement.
{"formula": "Ca4CmO(BO3)3", "space_group": "Cm", "property": "relaxed structure and formation energy", "method": {"name": "r²SCAN", "program": "dft", "known_error": "On compounds of Pa to Cm in our tests, with or without rVV10, it missed over 50 measured formation enthalpies by 0.07 to 0.08 eV per atom and 147 volumes by 2.2% on average."}, "notes": ["DFT took every step of the relaxation. No distortion of lower symmetry was looked for, except any that an order of spins or orbitals brings, so the crystal may be unstable against one.", "The values with spin–orbit coupling rest on a further run, with no atom moved and the spins started along c. All the others leave it out. With Pa to Cm we haven't tested the coupling's effect on the formation energy against measurement, and it can differ much between functionals and between programs.", "The hull is built from a list of measured and predicted phases of these elements, in the same method. Most of those were relaxed by a learned potential and then loosely by DFT, which in a few left the potential's cell as it was.", "In our tests the cohesive energies of Th to Cm missed by up to 1 eV per atom.", "The density takes Cm's mass number as 247.", "A label such as Ca1 counts that element's sites, in the structure's order.", "Our list of phases has no other structure of this formula, so none was compared.", "Nearly all the compounds of Cm from which the hull is built are copies of like elements' compounds, so a missing competing phase is likelier than usual.", "Curium has no stable isotope, so this crystal is radioactive.", "Its gap is called direct or indirect in the zone of the magnetic cell, which is twice as large as the crystal's primitive cell and folds its bands.", "The gap in r²SCAN is typically 20 to 30% too narrow, by our tests.", "With spin–orbit coupling a gap in r²SCAN is usually too narrow, so it needn't be nearer the real one than the gap without.", "r²SCAN can choose the wrong magnetic order, or give one to a crystal that really has none."], "structure": {"cell": {"a": 8.117, "b": 16.003, "c": 3.58, "beta": 101.26}, "sites": [["Ca", "4b", 0, 0.1135, 0], ["Ca", "4b", 0.1247, 0.3185, 0.333], ["Cm", "2a", 0.3565, 0, 0.6692], ["B", "2a", 0.7378, 0, 0.3753], ["B", "4b", 0.3096, 0.1952, 0.7557], ["O", "2a", 0.1797, 0, 0.0889], ["O", "2a", 0.5645, 0, 0.2781], ["O", "4b", 0.1543, 0.1713, 0.5568], ["O", "4b", 0.323, 0.4252, 0.4234], ["O", "4b", 0.325, 0.2698, 0.9483], ["O", "4b", 0.449, 0.1448, 0.7569]], "relaxed_in": "r²SCAN", "before_relaxation": {"source": "a guess, made by putting other elements into another crystal's structure, with its cell estimated from like compounds, by learned potentials and a fit to DFT's volumes", "space_group": "Cm", "cell": {"a": 8.121, "b": 16.047, "c": 3.607, "beta": 101.48}, "sites": [["Ca", "4b", 0, 0.1133, 0], ["Ca", "4b", 0.1232, 0.3183, 0.328], ["Cm", "2a", 0.3577, 0, 0.6698], ["B", "2a", 0.7366, 0, 0.3737], ["B", "4b", 0.3098, 0.195, 0.7537], ["O", "2a", 0.181, 0, 0.0887], ["O", "2a", 0.5636, 0, 0.2779], ["O", "4b", 0.1533, 0.1712, 0.5577], ["O", "4b", 0.3217, 0.4253, 0.4212], ["O", "4b", 0.3264, 0.2692, 0.9469], ["O", "4b", 0.4487, 0.1448, 0.7527]]}}, "values": {"formation_energy_eV_per_atom": -3.185, "energy_above_hull_meV_per_atom": 0, "cohesive_energy_eV_per_atom": 6.47, "band_gap_eV": 4.11, "gap_is_direct": false, "least_direct_gap_eV": 4.16, "density_g_per_cm3": 4.37, "volume_Å3_per_atom": 12.67, "magnetic_order": "antiferromagnetic", "kind_of_order_is_decided_in_this_method": true, "net_moment_μB_per_formula_unit": 0.0, "formation_energy_with_spin_orbit_eV_per_atom": -3.181, "band_gap_with_spin_orbit_eV": 3.62, "dimensions_of_bonding": 3, "is_polar": true, "nearest_neighbours_Å": {"B–O": 1.37, "Cm–O": 2.27, "Ca–O": 2.31}, "neighbours": {"Ca1": "6 O at 2.31 to 2.39 Å [CaO₆ octahedron, angles 80 to 100°]", "Ca2": "8 O (6 at 2.33 to 2.59 and 2 at 2.92 to 2.95 Å)", "Cm": "6 O at 2.27 to 2.48 Å [CmO₆ octahedron, angles 75 to 104°; 2 more O at 3.18 Å]", "B1 and B2": "3 O at 1.37 to 1.39 Å", "O1": "2 Cm at 2.27 and 2.28 Å and 2 Ca at 2.31 Å", "O2": "1 B at 1.38 Å and 2 Cm at 2.39 and 2.48 Å", "O3 and O4": "1 B at 1.38 Å and 3 Ca at 2.33 to 2.48 Å", "O5": "1 B at 1.37 Å and 4 Ca (3 at 2.33 to 2.59 and 1 at 2.92 Å)", "O6": "1 B at 1.39 Å, 2 Ca at 2.34 and 2.35 Å and 1 Cm at 2.44 Å"}, "shortest_distances_of_other_pairs_Å": {"Ca–B": 2.75, "Ca–Ca": 3.57, "Cm–Cm": 3.58, "Ca–Cm": 3.8}, "lowest_mixture_of_other_formulas": [{"formula": "Ca3(BO3)2", "space_group": "R-3c", "share_of_atoms": 0.815, "formation_energy_eV_per_atom": -3.146, "structure_is_from": "the Materials Project"}, {"formula": "Cm2O3", "space_group": "Ia-3", "share_of_atoms": 0.093, "formation_energy_eV_per_atom": -3.499, "structure_is_by_analogy": true}, {"formula": "CmBO3", "space_group": "C2/c", "share_of_atoms": 0.093, "formation_energy_eV_per_atom": -3.188, "structure_is_by_analogy": true}], "energy_above_that_mixture_meV_per_atom": -3}, "notes_on_the_results": {"notes": ["Through its 6 O, Ca1 shares edges with 5 Ca, and corners with 2 Ca (Ca–O–Ca 104 to 123°), 2 Cm and 5 B. Through its 8 O, Ca2 shares edges with 5 Ca, 2 Cm and 3 B, and corners with 6 Ca and 2 B. Through its 6 O, Cm shares edges with 4 Ca and 2 Cm, and corners with 4 Ca and 4 B. Through its 3 O, B1 shares edges with 2 Ca, and corners with 4 Ca and 2 Cm. Through its 3 O, B2 shares edges with 2 Ca, and corners with 5 Ca and 1 Cm.", "The formation energy is relative to fcc Ca, antiferromagnetic distorted double hcp Cm, α-rhombohedral B and O₂ molecules.", "The relaxed crystal is itself among the listed phases, one built by analogy with a form of Ca₄NdB₃O₁₀."]}, "run_times": {"relaxation_and_ground_state": ["r²SCAN single point, 4 runs (18 atoms, spin-polarised): from 47 s (32 k-points, light settings) to 3.4 min (48 k-points) on 4 vCPUs (Intel Xeon), summing to 6.6 min.", "r²SCAN single point, 8 runs (spin-polarised): from 15 s (36 atoms, 16 k-points, light settings) to 94 s (18 atoms, 192 k-points) on 16 vCPUs (Intel Xeon), summing to 5.3 min.", "r²SCAN relaxation (18 atoms, 48 k-points, spin-polarised, 8 steps): 2.1 min on 16 vCPUs (Intel Xeon).", "r²SCAN single point with band energies, 3 runs (36 atoms, spin-polarised): from 57 s (18 k-points, bands at 12 k-points) to 4.5 min (96 k-points, bands at 29 k-points) on 16 vCPUs (Intel Xeon), summing to 9.3 min.", "r²SCAN+SOC single point with band energies, 2 runs (36 atoms, 18 k-points): 6.5 min (bands at 12 k-points) and 34 min (with a search for the band edges over many further k-points) on 16 vCPUs.", "Together these used 16 vCPU-hours."]}}